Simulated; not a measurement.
{"reaction": "ZnMe(acac) → Zn(acac) + Me", "what": "Loss of Me from (acetylacetonato)(methyl)zinc as a radical, in the gas", "ligands": {"Me": "methyl", "acac": "acetylacetonato"}, "about": "Each species is calculated as one uncharged molecule in vacuum, in its lowest form found, whatever its form in a real solid, liquid or vapour. Molecules are chosen to fill series, and some have never been made.", "series": ["Loss of X from Zn(acac)X as a radical, in the gas", "Loss of Me from ZnMeZ as a radical, in the gas"], "method": {"program": "The DFT code, in Gaussian basis sets, with all electrons and scalar relativity (X2C).", "structures": "Shapes, conformers and spins were searched with the learned potential OrbMol-v2. The lowest few of each spin were then relaxed in PBE0-D3(BJ), which also gave the harmonic vibrations. That used x2c-TZVPPall on C and H, and the energies' basis on other atoms.", "energies": "Single points on those structures, each with a search for lower electronic states, in x2c-TZVPPall (quadruple zeta from K on) with added diffuse functions, and with no counterpoise correction. Open shells are unrestricted, and so is a singlet where that lowers it. Each species has the spin that is lowest in ωB97M-V, which is the main method. ωB97M(2) is a double hybrid.", "CCSD(T)": "On restricted Hartree–Fock orbitals, in x2c-TZVPPall, plus MP2's change on going to x2c-QZVPPall with added diffuse functions. Hf to Hg instead have cc-pwCVTZ-PP and cc-pwCVQZ-PP, with core potentials. The valence is correlated, with any shells just under it, and the rest is frozen. It isn't extrapolated to a complete basis.", "thermal_terms": "An ideal gas at 1 bar, of rigid rotors with PBE0-D3(BJ)'s unscaled harmonic vibrations. The entropy of modes under about 100 cm⁻¹ is damped by Grimme's formula. Only one conformer counts, so entropies and free energies of floppy molecules are rough. All the methods share these terms, and the spin–orbit shift.", "charges_and_bond_orders": "Intrinsic charges and spin populations come from the DFT code's own form of intrinsic atomic orbitals, and bond orders are Wiberg–Mayer indices in similar orbitals.", "spin_orbit_coupling": "Only degenerate radicals' first-order lowering is counted, from their PBE0 orbitals, or for a free atom from the DFT code's built-in PBE atom."}, "check_against_measurements": "Bonds like this one missed the check: ωB97M-V puts the first bonds of ZnEt2, CdMe2 and HgMe2 15 to 26% over their measured values, and CCSD(T) is high too. On 36 measured main-group bond enthalpies (nearly all to H, halogens or alkyls, and none of them to Ga or In), ωB97M-V is off by a mean of 10 kJ/mol (3.1%), and passes the marks that were set beforehand.", "check_of_the_search": "Of 139 random reactions that were searched again, with 2.5 times the effort and other random starts, 0 of 263 species and 2 of 32 saddles came out over 4 kJ/mol lower. The largest fall in a barrier was 41 kJ/mol (13%). The reaction enthalpies moved by a mean of 0.1 kJ/mol (0.04%). That leaves out 1 whose repeat hadn't ended.", "products_less_reactants": {"enthalpy_at_298_K_kJ_per_mol": {"ωB97M-V": 314.8, "PBE0-D3(BJ)": 301.6, "r²SCAN-D4": 289.9, "ωB97M(2)": 313.3, "CCSD(T)": 316.9}, "agreement": "The 5 values agree on its sign. They span 27 kJ/mol, or 9% of ωB97M-V's.", "its_parts_kJ_per_mol": {"ωB97M-V electronic energy": 327.4, "spin–orbit shift": 0.0, "PBE0-D3(BJ) zero-point energy": -15.8, "heating to 298 K": 3.2}, "PBE0-D3(BJ)_entropy_at_298_K_J_per_mol_K": 143, "ωB97M-V_Gibbs_energy_at_1_bar_kJ_per_mol": {"298 K": 272, "500 K": 241, "700 K": 210}, "D3(BJ)_dispersion's_part_of_PBE0's_value_kJ_per_mol": 5.0}, "the_broken_bond_in_PBE0-D3(BJ)": {"ligand": "Me", "distances_Å": {"Zn–C": 1.929}, "bond_order": 0.66, "relaxed_force_constant_N_per_m": 228, "ligand's_intrinsic_charge_e": -0.56, "ligand's_Bader_charge_e": -0.38, "electronic_energy_to_part_the_unrelaxed_fragments_kJ_per_mol": 350, "their_relaxation_afterwards_kJ_per_mol": {"the rest": -1, "the ligand": -36}}, "ceilings_on_the_rate": {"method": "A rough ceiling, as no path was searched: the equilibrium constant, times the rate at which the two products would rejoin if every collision of hard spheres 5 Å across did so, and at most kT/h. A barrier to rejoining, a change of spin or the need to line up makes the real rate lower, perhaps by powers of ten. It's the forward rate alone, in the high-pressure limit, so a small molecule at a reactor's pressure can be far slower, and a surface far faster. The rates aren't checked against measurements, and an error of 10 kJ/mol changes one 8-fold at 300 °C. The methods share their entropies, whose error can be tenfold too, and isn't in the spread.", "200 °C": {"log10_of_the_rate_per_s": {"ωB97M-V": -17.0, "PBE0-D3(BJ)": -15.6, "r²SCAN-D4": -14.3, "ωB97M(2)": -16.9, "CCSD(T)": -17.3}, "spread_across_methods_in_powers_of_ten": 3.0, "in_ωB97M-V": {"set_by": "the products' parting", "ΔH_kJ_per_mol": 315, "log10_of_the_prefactor_of_exp(−ΔH/RT)_per_s": 17.7}}, "300 °C": {"log10_of_the_rate_per_s": {"ωB97M-V": -10.9, "PBE0-D3(BJ)": -9.7, "r²SCAN-D4": -8.7, "ωB97M(2)": -10.8, "CCSD(T)": -11.1}, "spread_across_methods_in_powers_of_ten": 2.5, "in_ωB97M-V": {"set_by": "the products' parting", "ΔH_kJ_per_mol": 314, "log10_of_the_prefactor_of_exp(−ΔH/RT)_per_s": 17.7}}, "400 °C": {"log10_of_the_rate_per_s": {"ωB97M-V": -6.7, "PBE0-D3(BJ)": -5.6, "r²SCAN-D4": -4.7, "ωB97M(2)": -6.5, "CCSD(T)": -6.8}, "spread_across_methods_in_powers_of_ten": 2.1, "in_ωB97M-V": {"set_by": "the products' parting", "ΔH_kJ_per_mol": 313, "log10_of_the_prefactor_of_exp(−ΔH/RT)_per_s": 17.6}}}, "species": [{"species": "ZnMe(acac)", "name": "(acetylacetonato)(methyl)zinc", "formula": "C6H10O2Zn", "spin": "singlet", "starts_relaxed": {"by the learned potential": 24, "by DFT, until clearly higher": 1}, "in_PBE0-D3(BJ)": {"bonds_to_the_centre": [{"ligand": "Me", "count": 1, "distances_Å": {"Zn–C": 1.929}, "bond_order": 0.66, "relaxed_force_constant_N_per_m": 228, "ligand's_intrinsic_charge_e": -0.56}, {"ligand": "acac", "count": 1, "binds": "by 2 of its 2 possible donor atoms", "distances_Å": {"Zn–O": [1.946, 1.946]}, "sum_of_those_bonds'_orders": 0.37, "ligand's_intrinsic_charge_e": -0.78}], "angles_degrees": {"C–Zn–O": [133], "O–Zn–O": [93]}, "centre's_charge_e": {"intrinsic": 1.35, "Bader": 1.08}, "dipole_moment_D": 3.01, "highest_filled_level_eV": -6.94, "orbital_gap_eV": 5.56, "zero_point_energy_kJ_per_mol": 388.9, "entropy_at_298_K_J_per_mol_K": 451, "strongest_harmonic_infrared_bands_[cm⁻¹,km/mol]": [[1443, 247], [1474, 73], [1500, 128], [1579, 504], [1654, 570]], "atoms_Å": "Zn 0.000 0.000 0.000; C 0.440 1.577 -1.020; H -0.411 2.257 -1.083; H 1.267 2.117 -0.553; H 0.747 1.315 -2.034; C -2.683 -1.575 2.862; C -1.538 -1.512 1.898; O -1.387 -0.402 1.304; C -0.733 -2.642 1.720; C 0.363 -2.719 0.856; C 1.137 -3.999 0.768; O 0.781 -1.779 0.114; H -3.609 -1.347 2.329; H -2.553 -0.800 3.620; H -2.772 -2.545 3.346; H -0.978 -3.523 2.294; H 1.126 -4.350 -0.266; H 0.740 -4.774 1.419; H 2.179 -3.803 1.027"}}, {"species": "Zn(acac)", "name": "(acetylacetonato)zinc", "formula": "C5H7O2Zn", "spin": "doublet", "⟨S²⟩_in_ωB97M-V": 0.751, "starts_relaxed": {"by the learned potential": 24, "by DFT, until clearly higher": 1}, "in_PBE0-D3(BJ)": {"bonds_to_the_centre": [{"ligand": "acac", "count": 1, "binds": "by 2 of its 2 possible donor atoms", "distances_Å": {"Zn–O": [1.966, 1.966]}, "sum_of_those_bonds'_orders": 0.4, "ligand's_intrinsic_charge_e": -0.85}], "angles_degrees": {"O–Zn–O": [95]}, "centre's_charge_e": {"intrinsic": 0.85, "Bader": 0.7}, "centre's_intrinsic_spin_population": 0.83, "dipole_moment_D": 2.73, "highest_filled_level_eV": -5.29, "orbital_gap_eV": 3.17, "zero_point_energy_kJ_per_mol": 294.9, "entropy_at_298_K_J_per_mol_K": 400, "strongest_harmonic_infrared_bands_[cm⁻¹,km/mol]": [[1435, 277], [1472, 69], [1491, 59], [1574, 452], [1645, 534]], "atoms_Å": "Zn 0.000 0.000 0.000; C 4.155 -0.771 -0.267; C 2.798 -0.226 -0.597; O 1.871 -0.570 0.199; C 2.654 0.595 -1.720; C 1.466 1.182 -2.166; C 1.497 2.039 -3.396; O 0.325 1.063 -1.622; H 4.432 -0.451 0.740; H 4.106 -1.862 -0.251; H 4.919 -0.452 -0.973; H 3.545 0.794 -2.298; H 1.139 3.038 -3.142; H 0.803 1.629 -4.132; H 2.491 2.109 -3.833"}}, {"species": "Me", "name": "methyl radical", "formula": "CH3", "smiles": "[CH3]", "spin": "doublet", "⟨S²⟩_in_ωB97M-V": 0.753}], "run_times": ["search over shapes, conformers and spins, with the learned potential OrbMol-v2, 3 runs (4 to 19 atoms): 14 to 55 s each on 4 vCPUs (AMD EPYC).", "PBE0-D3(BJ) relaxations and vibrations, in the DFT code, 2 runs (15 to 19 atoms): 186 to 190 s each on 8 vCPUs (AMD EPYC).", "single points in four functionals, with PBE0's charges and bond orders, in the DFT code, 2 runs (15 to 19 atoms): 89 to 153 s each on 8 vCPUs (AMD EPYC).", "PBE0-D3(BJ) relaxations and vibrations, in the DFT code (4 atoms): 14 s on 4 vCPUs (Intel Xeon).", "single points in four functionals, with PBE0's charges and bond orders, in the DFT code (4 atoms): 15 s on 4 vCPUs (AMD EPYC).", "CCSD(T) in a triple-zeta basis, and MP2 in a quadruple-zeta one, in the DFT code (19 atoms): 835 s on 16 vCPUs (AMD EPYC).", "CCSD(T) in a triple-zeta basis, and MP2 in a quadruple-zeta one, in the DFT code, in which at least one calculation stopped for want of memory (15 atoms): 70 s on 16 vCPUs (AMD EPYC).", "CCSD(T) in a triple-zeta basis, and MP2 in a quadruple-zeta one, in the DFT code (15 atoms): 1,011 s on 32 vCPUs (AMD EPYC).", "CCSD(T) in a triple-zeta basis, and MP2 in a quadruple-zeta one, in the DFT code (4 atoms): 4 s on 4 vCPUs (AMD EPYC).", "PBE0-D3(BJ) single points of the two unrelaxed fragments, in the DFT code (15 atoms): 12 s on 4 vCPUs (AMD EPYC)."]}